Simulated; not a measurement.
{"formula": "In11Sb3O24", "space_group": "P1", "property": "elastic stiffness", "method": {"name": "r²SCAN, from the stresses under strains of about 1% with the atoms relaxed, at 0 K", "program": "dft", "known_error": "In our tests of r²SCAN on semiconductors and insulators without moments, the bulk modulus was typically 6% from the measured one (167 crystals), and the shear modulus 4%, mostly too high (57)."}, "notes": ["The constants are the independent ones, in Voigt's notation, with x along a and y in the plane of a and b.", "The first three moduli are a polycrystal's, as Hill's means of Reuss's and Voigt's bounds, and they give the sound speeds and the Debye temperature. The hydrostatic bulk modulus is a single crystal's, in the limit of zero pressure. The minimum conductivity is Cahill's estimate of what vibrations alone would carry in the same solid fully disordered, at high temperature, and isn't the crystal's.", "An elastically stable crystal can still have unstable vibrations.", "The values leave out spin–orbit coupling.", "The remaining notes are on the crystal's structure and ground state.", "The gap of an oxide of Zn, Cd, In or tetravalent Sn in r²SCAN is often half the real one."], "structure": {"cell": {"a": 8.06, "b": 8.094, "c": 8.145, "alpha": 71.08, "beta": 72.17, "gamma": 72.23}, "sites": [["In", "1a", 0, 0, 0], ["In", "1a", 0.0181, 0.7977, 0.6722], ["In", "1a", 0.124, 0.6044, 0.3216], ["In", "1a", 0.1923, 0.3306, 0.9696], ["In", "1a", 0.2972, 0.1337, 0.6087], ["In", "1a", 0.333, 0.9276, 0.2862], ["In", "1a", 0.4827, 0.5056, 0.5021], ["In", "1a", 0.5174, 0.2956, 0.186], ["In", "1a", 0.6998, 0.8227, 0.4557], ["In", "1a", 0.8022, 0.633, 0.113], ["In", "1a", 0.8324, 0.4356, 0.7851], ["Sb", "1a", 0.4126, 0.7153, 0.8964], ["Sb", "1a", 0.618, 0.113, 0.8304], ["Sb", "1a", 0.9098, 0.2097, 0.3926], ["O", "1a", 0.0462, 0.1349, 0.1684], ["O", "1a", 0.0851, 0.2269, 0.8077], ["O", "1a", 0.1276, 0.0773, 0.4814], ["O", "1a", 0.1957, 0.8563, 0.8022], ["O", "1a", 0.2359, 0.7103, 0.4794], ["O", "1a", 0.2785, 0.7996, 0.1136], ["O", "1a", 0.3264, 0.386, 0.4064], ["O", "1a", 0.3266, 0.4899, 0.0282], ["O", "1a", 0.4225, 0.2988, 0.7299], ["O", "1a", 0.4245, 0.1208, 0.0554], ["O", "1a", 0.4891, 0.042, 0.3898], ["O", "1a", 0.5003, 0.9521, 0.7739], ["O", "1a", 0.5411, 0.6392, 0.6736], ["O", "1a", 0.584, 0.7185, 0.3069], ["O", "1a", 0.6325, 0.5813, 0.9816], ["O", "1a", 0.6896, 0.3485, 0.3101], ["O", "1a", 0.7239, 0.2142, 0.9717], ["O", "1a", 0.7747, 0.2728, 0.6312], ["O", "1a", 0.8141, 0.9077, 0.885], ["O", "1a", 0.828, 0.9869, 0.5123], ["O", "1a", 0.9104, 0.7979, 0.2076], ["O", "1a", 0.9124, 0.6283, 0.5628], ["O", "1a", 0.9923, 0.554, 0.8901], ["O", "1a", 0.9922, 0.4334, 0.2727]], "relaxed_in": "r²SCAN", "starting_structure": "a calculated one from the Materials Project"}, "values": {"bulk_modulus_GPa": 174, "shear_modulus_GPa": 68.4, "young_modulus_GPa": 181, "poisson_ratio": 0.33, "elastically_stable": true, "elastic_constants_GPa": {"C11": 302, "C12": 109, "C13": 120, "C22": 297, "C23": 111, "C33": 292, "C44": 50.8, "C55": 64.0, "C66": 59.8, "C14": -1.9, "C15": -16.4, "C16": 2.9, "C24": -4.0, "C25": -4.3, "C26": 10.1, "C34": -7.4, "C35": 16.5, "C36": -7.3, "C45": 3.1, "C46": 1.1, "C56": 8.7}, "density_g_per_cm3": 7.17, "hydrostatic_bulk_modulus_GPa": 174, "bulk_modulus_bounds_GPa": [174, 175], "shear_modulus_bounds_GPa": [65.0, 71.7], "universal_anisotropy_index": 0.51, "bulk_over_shear_modulus": 2.55, "young_moduli_along_x_y_z_GPa": [229, 236, 215], "linear_compressibilities_along_x_y_z_per_TPa": [1.85, 1.99, 1.91], "longitudinal_sound_speed_km_per_s": 6.08, "transverse_sound_speed_km_per_s": 3.09, "mean_sound_speed_km_per_s": 3.46, "debye_temperature_K": 447, "minimum_lattice_thermal_conductivity_W_per_m_K": 1.3}, "ground_state": {"method": "r²SCAN", "program": "dft", "energy_above_hull_meV_per_atom": 18, "magnetic_order": "none"}, "run_times": {"this_property": ["r²SCAN relaxation in a fixed cell for the elastic constants, 13 runs (38 atoms, 45 k-points): from 66 s (5 steps) to 2.7 min (4 steps) on 16 vCPUs, summing to 25 min."]}}